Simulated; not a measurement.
{"title": "GeH₄(g) → GeH₃* + H*, at the two atoms of one dimer (bare Ge and bare Ge) on Si(001)-2×1, with its top layer of Ge", "sort": "dissociative adsorption", "process": "epitaxy on Si from the vapour, or its doping, pretreatment or contamination", "equation": "GeH₄(g) → GeH₃* + H*", "surface": "Si(001)-2×1, with its top layer of Ge: rows of dimers, eight to a cell. It is clean. The site is the two atoms of one dimer (Ge and Ge), which are bare. In the equation, * marks a group on the surface.", "molecules": ["germane"], "series": [{"series": "dissociative adsorption, as the top layers change (reaction: GeH₄(g) → GeH₃* + H*; crystal: Si; face: (001)-2×1; cover of the other sites: none; site: the two atoms of one dimer)", "what_changes": "the top layers", "here": "with its top layer of Ge, at the two atoms of one dimer (bare Ge and bare Ge)"}, {"series": "dissociative adsorption, as the reaction changes (crystal: Si; face: (001)-2×1; cover of the other sites: none; top layers: with its top layer of Ge; at the two atoms of one dimer (bare Ge and bare Ge))", "what_changes": "the reaction", "here": "GeH₄(g) → GeH₃* + H*"}], "method": {"slab": "The slab has 7 atomic layers, and was built at the bulk's r²SCAN+rVV10 lattice constants. Its lowest two layers are held, as is the underside's ending of H. The top's reconstruction and cover were chosen, and weren't tested against others. For this record DFT relaxed all but the 64 held atoms of the slab's 144 (Ge₁₆Si₉₆H₃₂), in a periodic cell of 15.37 by 15.37 Å at 90° (2.36 nm²) that is 25 Å high.", "dft": "Plane-wave PAW DFT in our DFT code, with a cutoff of 510 eV (around which the plane waves fade out), the single k-point (0.25, 0.25), Gaussian smearing of 0.02 eV and a dipole correction. Each gas is one molecule in a box, at the same cutoff. Structures were converged on r²SCAN+rVV10's own forces, to 0.03 eV/Å unless a doubt says otherwise, by our optimiser, in which a learned potential only chooses the next point. Each energy is then a single point with a search for lower electronic states, magnetic ones included. The values in HSE06-D3(BJ), rev-vdW-DF2 and RPBE are such single points on r²SCAN+rVV10's structures, and not those methods' own minima or saddles. RPBE has no dispersion term, so can put a state that dispersion binds, as it does a large adsorbed molecule, far too high.", "search": "Paths were searched with the potential PET-MAD (PET-MAD-S 1.6, learned from r²SCAN without spin), with D3(BJ) added. From 2 choices of reacting atoms it relaxed 199 poses with the bonds half made, tried to climb from 15 of them to saddles, and drove the bonds from 36 other starts, and found 14 paths, repeats included. Some of those tries were on this slab with its other bare atoms of group IV capped by H, since the potential can let them catch the fragments. A saddle from there was only a first guess on the bare slab. 3 of the lowest paths were then tried in DFT. The record gives one that runs downhill from the gas if there is one, and otherwise the lowest, preferring those without side reactions. Each saddle has a negative curvature in DFT, and was followed down on both sides. A lower path, or another reaction altogether, may exist. Any barrier between the gas and the path's start wasn't searched for in DFT.", "zero_point_terms": "They are harmonic, from the vibrations of 11 atoms at and around the reacting bonds, with all the others held. Each is for r²SCAN+rVV10's own states, and needn't suit a method whose value is between others.", "warnings": "The optimiser's points go through the program's interface for dynamics, which can warn of a trajectory's energy whenever the search jumps to an unrelated structure. A real change of electronic state at a given structure shows against its single point, and is then listed as a doubt."}, "known_errors": ["This sort of step missed our check against measurements. Against 3 measured activation energies of hydrides' and HCl's sticking on Si(001) and Ge(001), with zero-point terms added and the lowest of our mechanisms for each, r²SCAN+rVV10 was off by 0.33 eV on average (98% of their mean size), and too low in each. On the same structures the error was 0.26 eV (77%) in HSE06-D3(BJ), 0.21 eV (62%) in rev-vdW-DF2, 0.19 eV (57%) in RPBE. An apparent activation energy of sticking is only a rough measure of the saddle's energy from the gas.", "In 94 random steps of this kind, a second search with two to four times the tries found a path more than 0.1 eV lower, or one with no barrier, in 6, where barriers averaged 1.0 eV. Six slower ones hadn't ended, and neither search can find a mechanism that wasn't among its routes.", "On our structures, mostly of non-metals, VASP's single points repeated 133 of r²SCAN+rVV10's barriers to 0.008 eV on average (1% of their mean size), and 159 reaction energies to 0.012 eV (1%). A finer k-mesh moved such values by under 0.01 eV on average (under 1%), and by 0.17 eV at most.", "Energies are electronic ones, extrapolated to no smearing, with no zero-point, thermal or entropy terms and no spin–orbit coupling. They hold for this slab and coverage, and the slab's size wasn't varied for this case."], "reacting_bonds": {"site_and_mechanism": "GeH₃ goes to a surface Ge atom and H to the other", "bonds_to_form": ["Ge145–Ge12", "H146–Ge11"], "bonds_to_break": ["Ge145–H146"]}, "outcome": "One saddle was found on the path.", "values": [{"quantity": "barrier", "definition": "The energy of the saddle less that of the path's start.", "eV": {"r²SCAN+rVV10": 0.61, "HSE06-D3(BJ)": 0.67, "rev-vdW-DF2": 0.68, "RPBE": 0.71}, "agreement": "The slab's 3 methods with dispersion span 0.07 eV, or 11% of r²SCAN+rVV10's value.", "zero_point_term_to_add_eV": {"r²SCAN+rVV10": -0.04}}, {"quantity": "saddle's energy from the gas", "definition": "The energy of the saddle less that of the reactants apart. It's negative where the saddle lies below the gas's level.", "eV": {"r²SCAN+rVV10": 0.23, "HSE06-D3(BJ)": 0.21, "rev-vdW-DF2": 0.35, "RPBE": 0.74}, "agreement": "The slab's 3 methods with dispersion agree on the sign, and span 0.14 eV, or 61% of r²SCAN+rVV10's value. RPBE, without dispersion, has the same sign as r²SCAN+rVV10.", "zero_point_term_to_add_eV": {"r²SCAN+rVV10": -0.02}}, {"quantity": "reverse barrier", "definition": "The energy of the saddle less that of the path's end.", "eV": {"r²SCAN+rVV10": 1.95, "HSE06-D3(BJ)": 2.02, "rev-vdW-DF2": 1.77, "RPBE": 1.77}, "agreement": "The slab's 3 methods with dispersion span 0.25 eV, or 13% of r²SCAN+rVV10's value.", "zero_point_term_to_add_eV": {"r²SCAN+rVV10": -0.06}}, {"quantity": "largest rise", "definition": "Each method's own largest rise from one state to a later one, between the reactants and the products, among the states that it calculated. In r²SCAN+rVV10 it's from the path's start to the saddle.", "eV": {"r²SCAN+rVV10": 0.61, "HSE06-D3(BJ)": 0.67, "rev-vdW-DF2": 0.68, "RPBE": 0.74}, "agreement": "The slab's 3 methods with dispersion span 0.07 eV, or 11% of r²SCAN+rVV10's value.", "zero_point_term_to_add_eV": {"r²SCAN+rVV10": -0.04}}, {"quantity": "adsorption energy", "definition": "The energy of the path's start less that of the reactants apart. It's negative where the gas binds, before it reacts. Only places near the reacting sites were searched.", "eV": {"r²SCAN+rVV10": -0.38, "HSE06-D3(BJ)": -0.46, "rev-vdW-DF2": -0.33, "RPBE": 0.03}, "agreement": "The slab's 3 methods with dispersion agree on the sign, and span 0.13 eV, or 34% of r²SCAN+rVV10's value.", "zero_point_term_to_add_eV": {"r²SCAN+rVV10": 0.02}}, {"quantity": "reaction energy", "definition": "The energy of the path's end less that of the reactants apart. It's negative where the step releases energy. The product is the minimum in which this path ends, and may not be the lowest.", "eV": {"r²SCAN+rVV10": -1.73, "HSE06-D3(BJ)": -1.81, "rev-vdW-DF2": -1.43, "RPBE": -1.03}, "agreement": "The slab's 3 methods with dispersion agree on the sign, and span 0.38 eV, or 22% of r²SCAN+rVV10's value. RPBE, without dispersion, has the same sign as r²SCAN+rVV10.", "zero_point_term_to_add_eV": {"r²SCAN+rVV10": 0.04}}], "rate_constants": {"about": "log₁₀ of rates in s⁻¹ over one saddle at one site, by harmonic transition-state theory. Each takes its method's energies, and r²SCAN+rVV10's quantum vibrations of the atoms that the zero-point terms cover, with those under 50 cm⁻¹ raised to that. The spread is that of the methods with dispersion. It isn't the whole error, since tunnelling, other paths, anharmonic motion and the other atoms' entropy are left out. None is given where a barrier is too low for the theory, or from a molecule that the method binds by under 3kT. They haven't been checked against measurements, and aren't rates of growth or etching.", "tables": [{"of": "From the gas over the saddle. It's for a free site and an ideal gas at 1 Torr, and holds while adsorbed molecules mostly desorb again. None is given where they would mostly fill the site.", "rates": [{"celsius": 400, "log10_per_second": {"r²SCAN+rVV10": 1.0, "HSE06-D3(BJ)": 1.2, "rev-vdW-DF2": 0.1, "RPBE": -2.9}, "spread_in_decades": 1.1}, {"celsius": 600, "log10_per_second": {"r²SCAN+rVV10": 1.5, "HSE06-D3(BJ)": 1.7, "rev-vdW-DF2": 0.8, "RPBE": -1.4}, "spread_in_decades": 0.9}, {"celsius": 800, "log10_per_second": {"r²SCAN+rVV10": 1.9, "HSE06-D3(BJ)": 2.0, "rev-vdW-DF2": 1.3, "RPBE": -0.5}, "spread_in_decades": 0.7}, {"celsius": 1000, "log10_per_second": {"r²SCAN+rVV10": 2.2, "HSE06-D3(BJ)": 2.3, "rev-vdW-DF2": 1.7, "RPBE": 0.2}, "spread_in_decades": 0.6}]}, {"of": "From the path's start over the saddle. The molecule can desorb instead, so this doesn't rank gases by how readily they react.", "rates": [{"celsius": 400, "log10_per_second": {"r²SCAN+rVV10": 7.6, "HSE06-D3(BJ)": 7.2, "rev-vdW-DF2": 7.2, "RPBE": null}, "spread_in_decades": 0.4}, {"celsius": 600, "log10_per_second": {"r²SCAN+rVV10": 8.6, "HSE06-D3(BJ)": 8.3, "rev-vdW-DF2": 8.3, "RPBE": null}, "spread_in_decades": 0.3}, {"celsius": 800, "log10_per_second": {"r²SCAN+rVV10": 9.3, "HSE06-D3(BJ)": 9.0, "rev-vdW-DF2": 9.0, "RPBE": null}, "spread_in_decades": 0.3}, {"celsius": 1000, "log10_per_second": {"r²SCAN+rVV10": 9.7, "HSE06-D3(BJ)": 9.5, "rev-vdW-DF2": null, "RPBE": null}}]}, {"of": "Backwards from the path's end over the saddle.", "rates": [{"celsius": 400, "log10_per_second": {"r²SCAN+rVV10": -1.4, "HSE06-D3(BJ)": -1.8, "rev-vdW-DF2": 0.0, "RPBE": 0.0}, "spread_in_decades": 1.8}, {"celsius": 600, "log10_per_second": {"r²SCAN+rVV10": 1.9, "HSE06-D3(BJ)": 1.6, "rev-vdW-DF2": 3.0, "RPBE": 3.0}, "spread_in_decades": 1.4}, {"celsius": 800, "log10_per_second": {"r²SCAN+rVV10": 4.0, "HSE06-D3(BJ)": 3.7, "rev-vdW-DF2": 4.9, "RPBE": 4.9}, "spread_in_decades": 1.2}, {"celsius": 1000, "log10_per_second": {"r²SCAN+rVV10": 5.4, "HSE06-D3(BJ)": 5.2, "rev-vdW-DF2": 6.1, "RPBE": 6.2}, "spread_in_decades": 0.9}]}]}, "states": {"about": "All of these are r²SCAN+rVV10's, unless a key names another method. An atom's number is its place in the cell, and a bonded neighbour is any atom within about 1.3 times the sum of the covalent radii, which at a saddle can be a mere contact. Energies count from the surface before the step, with any arriving gas far away. An imaginary wavenumber is from DFT's curvature along a direction that the optimiser's model gave, so its size is a lower limit. Stiff vibrations are the harmonic ones above 1300 cm⁻¹, of the atoms around the reacting bonds alone. Bader's charges are left out where their basins were doubtful, and on a slab with covalent bonds between like atoms, where their signs can mislead. Löwdin's are on another scale, and are too positive by the electrons that their orbitals miss, as their mean shows. A slab's gap and edges are those of the whole thin slab at its k-points, surface states and underside included, so they aren't the material's own. Those points omit Γ, so they can overstate even the slab's gap, and serve only to compare states. Where a molecule has no bound empty level, its LUMO is a state of its box. The dipole is the whole cell's, and is positive where its positive end is on top.", "in_order": [{"state": "the surface before the step", "is": "a minimum", "bonded_neighbours_Å": {"Ge11": "Si23 2.37, Si27 2.37, Ge12 2.52", "Ge12": "Si24 2.45, Si28 2.46, Ge11 2.52"}, "loewdin_charges_e": {"Ge11": 0.19, "Ge12": -0.14, "mean of all atoms": 0.04}, "gap_eV": {"r²SCAN+rVV10": 0.88, "HSE06-D3(BJ)": 1.3}, "band_edges_from_the_vacuum_eV": {"r²SCAN+rVV10": {"highest_filled": -5.35, "lowest_empty": -4.47}, "HSE06-D3(BJ)": {"highest_filled": -5.51, "lowest_empty": -4.21}}, "dipole_e_Å": -0.07}, {"state": "the arriving gas", "is": "a molecule of GeH₄", "lengths_Å": {"Ge145–H146": 1.52}, "stiff_vibrations_per_cm": [2165, 2175, 2176, 2176], "bonded_neighbours_Å": {"Ge145": "H146 1.52, H149 1.52, H148 1.52, H147 1.52", "H146": "Ge145 1.52"}, "loewdin_charges_e": {"Ge145": 0.39, "H146": -0.04, "mean of all atoms": 0.04}, "homo_lumo_gap_eV": {"r²SCAN+rVV10": 8.5, "HSE06-D3(BJ)": 8.66}}, {"state": "the path's start", "is": "a minimum", "energy_eV": -0.38, "lengths_Å": {"Ge145–Ge12": 4.0, "H146–Ge11": 1.95, "Ge145–H146": 1.58}, "stiff_vibrations_per_cm": [1829, 2166, 2198, 2209], "bonded_neighbours_Å": {"Ge11": "H146 1.95, Si27 2.38, Si23 2.38, Ge12 2.55", "Ge12": "Si24 2.46, Si28 2.46, Ge11 2.55", "Ge145": "H147 1.51, H149 1.51, H148 1.52, H146 1.58", "H146": "Ge145 1.58, Ge11 1.95"}, "loewdin_charges_e": {"Ge11": 0.15, "Ge12": -0.18, "Ge145": 0.47, "H146": -0.06, "mean of all atoms": 0.04}, "gap_eV": {"r²SCAN+rVV10": 0.9, "HSE06-D3(BJ)": 1.31}, "dipole_e_Å": 0.27}, {"state": "the saddle", "is": "a saddle", "energy_eV": 0.23, "lengths_Å": {"Ge145–Ge12": 2.89, "H146–Ge11": 1.66, "Ge145–H146": 1.86}, "angles_deg": {"H146–Ge145–Ge12": 75, "Ge145–H146–Ge11": 126}, "imaginary_wavenumber_per_cm": 302, "stiff_vibrations_per_cm": [1557, 2073, 2118, 2161], "bonded_neighbours_Å": {"Ge11": "H146 1.66, Si23 2.38, Si27 2.38, Ge12 2.52", "Ge12": "Si28 2.41, Si24 2.41, Ge11 2.52, Ge145 2.89", "Ge145": "H149 1.52, H147 1.52, H148 1.54, H146 1.86, Ge12 2.89", "H146": "Ge11 1.66, Ge145 1.86"}, "loewdin_charges_e": {"Ge11": 0.1, "Ge12": -0.19, "Ge145": 0.47, "H146": -0.04, "mean of all atoms": 0.04}, "gap_eV": {"r²SCAN+rVV10": 0.91, "HSE06-D3(BJ)": 1.27}, "dipole_e_Å": 0.18}, {"state": "the path's end", "is": "a minimum", "energy_eV": -1.73, "lengths_Å": {"Ge145–Ge12": 2.41, "H146–Ge11": 1.54, "Ge145–H146": 4.23}, "stiff_vibrations_per_cm": [2054, 2100, 2130, 2142], "bonded_neighbours_Å": {"Ge11": "H146 1.54, Si27 2.39, Si23 2.39, Ge12 2.50", "Ge12": "Si28 2.39, Si24 2.39, Ge145 2.41, Ge11 2.50", "Ge145": "H148 1.52, H149 1.53, H147 1.53, Ge12 2.41", "H146": "Ge11 1.54"}, "loewdin_charges_e": {"Ge11": 0.06, "Ge12": -0.03, "Ge145": 0.3, "H146": -0.01, "mean of all atoms": 0.04}, "gap_eV": {"r²SCAN+rVV10": 0.91, "HSE06-D3(BJ)": 1.32}, "dipole_e_Å": -0.01}]}, "structures": {"about": "Positions in Å of the reacting groups and the atoms that hold them, with the vacuum along +z. The slab is periodic in its plane, so two bonded atoms may be printed a cell apart. The minima and saddles are r²SCAN+rVV10's.", "the path's start": "Ge11 8.56 7.69 14.68; Ge12 11.00 7.69 15.42; Si23 7.77 5.63 13.77; Si24 11.45 5.90 13.79; Si27 7.77 9.74 13.77; Si28 11.45 9.48 13.79; Ge145 7.84 7.71 17.87; H146 7.52 7.68 16.33; H147 8.64 8.96 18.13; H148 6.48 7.73 18.54; H149 8.62 6.44 18.16", "the saddle": "Ge11 8.42 7.69 14.75; Ge12 10.89 7.69 15.21; Si23 7.77 5.62 13.76; Si24 11.46 5.84 13.77; Si27 7.77 9.76 13.76; Si28 11.46 9.54 13.77; Ge145 9.44 7.68 17.71; H146 8.14 7.69 16.38; H147 10.18 8.97 18.03; H148 8.15 7.68 18.53; H149 10.17 6.38 18.02", "the path's end": "Ge11 8.30 7.69 15.00; Ge12 10.80 7.69 15.04; Si23 7.79 5.68 13.80; Si24 11.44 5.80 13.72; Si27 7.79 9.69 13.80; Si28 11.44 9.57 13.72; Ge145 11.98 7.68 17.14; H146 7.80 7.69 16.45; H147 13.48 7.67 16.84; H148 11.64 8.92 17.96; H149 11.63 6.43 17.95"}, "run_times": ["relaxations with the learned potential PET-MAD and D3(BJ) (144 atoms): 23 s on 8 vCPUs (Intel Xeon).", "r²SCAN+rVV10 relaxation in our DFT code, with the learned potential PET-MAD choosing the steps, 3 runs (144 to 149 atoms): 36 to 69 s each on 16 vCPUs (AMD EPYC).", "r²SCAN+rVV10 single point in our DFT code, with a search for lower electronic states, 6 runs (144 to 149 atoms): 71 to 137 s each on 16 vCPUs (AMD EPYC).", "search for the step's paths with the learned potential PET-MAD and D3(BJ), 2 runs (149 to 163 atoms): 2,253 to 4,199 s each on 16 vCPUs (AMD EPYC).", "r²SCAN+rVV10 relaxation of a molecule in our DFT code, with the learned potential PET-MAD choosing the steps (5 atoms): 18 s on 8 vCPUs (AMD EPYC).", "r²SCAN+rVV10 single point of a molecule in our DFT code, with a search for lower electronic states (5 atoms): 19 s on 8 vCPUs (AMD EPYC).", "r²SCAN+rVV10 search for saddles and their ends in our DFT code, with the learned potential PET-MAD choosing the steps (149 atoms): 748 s on 16 vCPUs (AMD EPYC).", "rev-vdW-DF2 single point of a molecule in our DFT code, with a search for lower electronic states (5 atoms): 11 s on 8 vCPUs (AMD EPYC).", "RPBE single point of a molecule in our DFT code, with a search for lower electronic states (5 atoms): 6 s on 8 vCPUs (AMD EPYC).", "HSE06-D3(BJ) single point of a molecule in our DFT code, with a search for lower electronic states (5 atoms): 16 s on 8 vCPUs (AMD EPYC).", "rev-vdW-DF2 single point in our DFT code, with a search for lower electronic states (144 atoms): 67 s on 16 vCPUs (AMD EPYC).", "RPBE single point in our DFT code, with a search for lower electronic states (144 atoms): 51 s on 16 vCPUs (AMD EPYC).", "HSE06-D3(BJ) single point in our DFT code, with a search for lower electronic states (144 atoms): 26 s on one H200.", "rev-vdW-DF2 single points on 3 structures in our DFT code, with a search for lower electronic states (149 atoms): 195 s on 16 vCPUs (AMD EPYC).", "RPBE single points on 3 structures in our DFT code, with a search for lower electronic states (149 atoms): 165 s on 16 vCPUs (AMD EPYC).", "HSE06-D3(BJ) single points on 3 structures in our DFT code, with a search for lower electronic states (149 atoms): 68 s on one H200.", "r²SCAN+rVV10 force constants by finite differences in our DFT code, 4 runs (144 to 149 atoms): 358 to 897 s each on 16 vCPUs (AMD EPYC).", "r²SCAN+rVV10 force constants by finite differences in our DFT code (5 atoms): 53 s on 8 vCPUs (AMD EPYC)."]}